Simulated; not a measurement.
{"formula": "BaAuAlGe2", "space_group": "I4mm", "property": "optical response and colour of a metal", "method": {"name": "r²SCAN", "program": "dft", "known_error": "In our tests on 21 metals, its reflectance near 633 nm missed the measured one by 4 percentage points in the median, but by 19 to 28 in copper, TiN and AuAl₂, and in an earlier test by 38 in VN."}, "notes": ["The spectrum is that of independent particles, without local fields or spin–orbit coupling. The free electrons' damping isn't calculated, but taken as 0.1 eV. The transitions between bands are smeared by 0.1 eV, and their lifetimes, which would smooth peaks and dips, are left out.", "r²SCAN puts the filled d bands of Au too high, so any transitions from them begin too low, in a true metal by some tenths of an eV.", "The lowest plasmon is taken as the first energy at which ε₁ rises through zero with an ε₂ under 2, or under 5 if that zero is sharp. The strongest peak of energy loss can lie far higher. Over 8 eV ε₁ often grazes zero, so the plasmon can be many eV wide, and another zero could have counted. Its energy hasn't been tested against measurement."], "structure": {"cell": {"a": 4.662, "c": 10.445}, "sites": [["Ba", "2a", 0, 0, 0], ["Au", "2a", 0, 0, 0.3758], ["Al", "2a", 0, 0, 0.6232], ["Ge", "4b", 0, 0.5, 0.2502]], "relaxed_in": "r²SCAN", "starting_structure": "a calculated one from the Open Quantum Materials Database"}, "values": {"unscreened_plasma_energy_of_free_electrons_eV": 5.54, "least_unscreened_plasma_energy_over_polarisations_eV": 4.19, "polarisation_of_plasmon_and_onset": "across c", "lowest_plasmon_eV": 11.83, "interband_onset_eV": null, "reflectance_percent": {"450 nm": 47, "550 nm": 55, "633 nm": 61, "650 nm": 61}, "permittivity_at_633_nm": {"ε1": -4.7, "ε2": 13}, "dip_in_reflectance": {"wavelength_nm": 410, "reflectance_percent": 46}, "interband_ε2": {"0.5 eV": 84, "0.75 eV": 23, "1 eV": 18, "1.25 eV": 21, "1.5 eV": 19, "2 eV": 12, "3 eV": 12, "5 eV": 6.9}, "plasmonic_quality_−ε1/ε2_at_633_nm": 0.37, "colour_CIELAB": {"L*": 79, "a*": 2, "b*": 8, "C*": 8}, "sunlight_absorbed_by_an_opaque_piece_percent": 38, "daylight_through_a_10_nm_film_percent": 31, "width_of_hyperbolic_range_eV": 0.0, "absorption_of_a_small_sphere_in_water_um2_per_um3": {"400 to 700 nm": 19, "700 to 1350 nm": 5.5}, "mean_interband_ε2_from_800_to_2500_nm": 27}, "ground_state": {"method": "r²SCAN", "program": "dft", "energy_above_hull_meV_per_atom": 79, "magnetic_order": "none"}, "notes_on_the_results": {"notes": ["A reflectance is a flat surface's at normal incidence, and the colour is that of its mirror reflection in daylight. They and ε are means over polarisations. The film is free-standing, and the sunlight is AM1.5G. The sphere is far smaller than the wavelength, and a value for a range is a mean over photon energy. The dip is the lowest clear local minimum from 390 to 750 nm, and its place is only rough.", "The crystal is so anisotropic that the film is calculated from the whole tensor of ε, and not from its mean. The film's value is the daylight that passes through flat grains which are much wider than the wavelength, averaged over all their orientations, for unpolarised light that falls face on. A single crystal 10 nm thick would pass 29 to 34%, depending on its orientation. A film whose grains are far smaller than its thickness would pass 32%, by Bruggeman's effective medium. We haven't tested either model of the grains against a measured film, and grains of a size between them can give a value outside both.", "The free electrons' plasma energy is 5.54 eV (6.1 across c and 4.2 along c). The plasmon is given for light polarised across c, where the crystal conducts best. With the transitions between bands, the lowest plasmon lies at 11.83 eV, where that polarisation's ε₁ rises through zero and ε₂, with the free electrons' part, is 0.90.", "For light polarised across c, the ε₂ of the transitions between bands is already over 1 at 0.3 eV, the lowest energy that is looked at, so no onset is given. A clear window, in which it stays under 1 just above the plasmon, is looked for only where the plasmon lies under 5 eV.", "At 633 nm, by axis, ε is −13 + 13i across c and 11 + 13i along c. Depending on the polarisation, it reflects 70% across c and 41% along c, a contrast of 30 points by the unrounded values.", "The absorption of a small sphere of it in water has no strong, clear peak between 0.5 and 5 eV, but rises to 81 μm² per μm³ by 5 eV. The sphere's plasmon needs ε₁ near −3.5 and a small ε₂.", "From 1.11 eV to 3.86 eV, ε₁ is negative for one polarisation and positive for another. But to count as hyperbolic it has to be larger in size than ε₂ in both, and no such range is 0.05 eV wide. Within that stretch it comes nearest at 1.72 eV, where ε is −18 + 18i across c and 9.8 + 10i along c."]}, "run_times": {"this_property": ["r²SCAN single point with independent-particle optics (5 atoms, 600 k-points, 69 bands, k·p interpolation between the k-points): 48 s on 4 vCPUs (AMD EPYC)."]}}